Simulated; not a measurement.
{"formula": "YFeO3", "space_group": "Pnma", "property": "relaxed structure and ground state", "method": {"name": "vdW-DF-cx", "program": "VASP 6.6.1", "in_general": "The crystal is relaxed with density functional theory in VASP, a plane-wave PAW code, using vdW-DF-cx, a nonlocal van der Waals functional, with spin. DFT starts from a learned potential's guess (PET-MAD or PET-OMat) where that lies near the starting structure, and from the starting structure too where the guess goes far. A few collinear magnetic orders are tried wherever a moment survives, and the relaxation keeps the starting symmetry unless such an order lowers it. All this is at 0 K, for perfectly ordered crystals, without zero-point energy, spin–orbit coupling or a Hubbard U. VASP gives the energies, forces and stresses, and our own optimiser moves the atoms and the cell, with the stress corrected for the finite cutoff.", "caveats": ["This functional's exchange is a GGA's, which makes a magnetic insulator's gap far too narrow, or closes it. In our test rev-vdW-DF2 gave NiCl₂ 1.0 eV, where HSE06 gave 4.2."]}, "notes": ["This functional's exchange is a GGA's, which makes a magnetic insulator's gap far too narrow, or closes it. In our test rev-vdW-DF2 gave NiCl₂ 1.0 eV, where HSE06 gave 4.2."], "values": {"volume_Å3_per_atom": 11.06, "density_g_per_cm3": 5.79, "formation_energy_eV_per_atom": -2.577, "band_gap_eV": 0.48, "least_direct_gap_eV": 0.48, "magnetic_order": "antiferromagnetic", "net_spin_moment_μB_per_formula_unit": 0.0, "largest_atomic_spin_moment_μB": 3.49}, "structure": {"cell": {"a": 5.619, "b": 7.53, "c": 5.228}, "sites": [["Y", "4c", 0.0747, 0.25, 0.4806], ["Fe", "4a", 0, 0, 0], ["O", "4c", 0.4611, 0.25, 0.6119], ["O", "8d", 0.1932, 0.5569, 0.6903]], "relaxed_in": "vdW-DF-cx", "starting_structure": "a measured one from the Crystallography Open Database", "before_relaxation": {"space_group": "Pnma", "cell": {"a": 5.588, "b": 7.595, "c": 5.274}, "sites": [["Y", "4c", 0.0685, 0.25, 0.4821], ["Fe", "4a", 0, 0, 0], ["O", "4c", 0.4603, 0.25, 0.6104], ["O", "8d", 0.1954, 0.5567, 0.6922]]}}, "measured": ["Measured at an unlisted temperature: a = 5.588 Å, b = 7.595 Å and c = 5.274 Å (Acta Crystallographica B, 1995; COD 2101386). The relaxed volume is 1.2% smaller. In the measured cell, the relaxed fractional coordinates put every atom within 0.04 Å of its measured place."], "notes_on_the_results": {"notes": ["Relaxed YFeO₃: space group Pnma, 20 atoms in the primitive cell, 11.06 Å³ per atom, 5.79 g/cm³", "Neighbours: Y has 8 O at 2.22 to 2.64 Å [1 more O at 3.16 Å]. Fe has 6 O (2 at 1.98, 2 at 2.00 and 2 at 2.04 Å) [FeO₆ octahedron]. O1 has 2 Fe at 1.98 Å (143° apart) and 2 Y at 2.22 and 2.28 Å. O2 has 2 Fe at 2.00 and 2.04 Å (144° apart) and 3 Y (1 at 2.28, 1 at 2.47 and 1 at 2.64 Å). The shortest Y–Fe distance is 3.04 Å, Y–Y 3.70 Å and Fe–Fe 3.76 Å.", "Formation energy: −2.577 eV per atom, from hcp Y (space group P6_3/mmc), ferromagnetic bcc Fe (space group Im-3m) and O₂ molecules.", "Magnetism: antiferromagnetic, with no net moment. Spins are opposed in all of the Fe–Fe pairs at 3.76 Å and in all at 3.84 Å. The spins form alternating (110) layers, 2.3 Å apart. The pairs that O bridges at over 140° are Fe–O–Fe at 3.76 Å (143°) and 3.84 Å (144°), all opposed. The moments within atomic spheres, whose radii are about 0.4 of each atom's shortest bond and so grow with it, are Fe ±3.49 μB.", "This is the lowest state found from 30 collinear starts (one more did not converge). On one structure close to the final one, rougher runs with fewer k-points give the states these energies in meV per Fe, by the share of Fe–Fe pairs that are opposed: this order (all at 3.76 Å and all at 3.84 Å), −195; none at 3.76 Å and all at 3.84 Å, −104; half at 3.76 Å and half at 3.84 Å, −49; none at 3.76 Å and half at 3.84 Å, −41; parallel, 0. With each relaxed and with the full k-points, this state lies 116 meV per Fe below parallel spins. The list leaves out further states, from −32 up. In the list, the states at −104, −49, −41 and 0 are metals.", "Band gap (vdW-DF-cx): 0.48 eV, direct, at the zone-boundary point k = (0, 0.5, 0.5). Here k is in the reciprocal axes of the conventional cell."]}, "run_times": {"this_calculation": ["VASP, vdW-DF-cx single point, 42 runs: from 3.3 min (20 atoms, 72 k-points, light settings) to 8.6 h (40 atoms, 96 k-points, spin-polarised) on 32 vCPUs, summing to 47 h.", "The learned potential PET-OMat, finite-difference Hessian to precondition DFT's relaxation, 9 runs: from 9 s to 13 s (both of those: 20 atoms) on 4 vCPUs, summing to 95 s.", "VASP, vdW-DF-cx relaxation, 5 runs (20 atoms, spin-polarised): from 1.8 h (54 k-points, 7 steps) to 6.9 h (240 k-points, 10 steps) on 32 vCPUs, summing to 18 h.", "VASP, vdW-DF-cx single point, unfinished (80 atoms, 16 k-points, spin-polarised, light settings): 10 h on 32 vCPUs (AMD EPYC).", "VASP, vdW-DF-cx relaxation, unfinished, 4 runs (spin-polarised): from 10 h (20 atoms, 96 k-points) to 10 h (40 atoms, 48 k-points) on 32 vCPUs (AMD EPYC), summing to 40 h.", "VASP, vdW-DF-cx relaxation, with its SCF unconverged (20 atoms, 96 k-points, spin-polarised): 3.7 h on 32 vCPUs (AMD EPYC).", "VASP, check of an input that wasn't run, unfinished: 2 s on 32 vCPUs (AMD EPYC).", "VASP, vdW-DF-cx single point with band energies (20 atoms, 96 k-points, bands at 232 k-points, spin-polarised): 78 min on 32 vCPUs (Intel Xeon).", "Together these used 3853 vCPU-hours."]}}